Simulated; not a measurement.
{"formula": "Rb3SnBr6", "space_group": "R-3", "property": "Bader charges", "method": {"name": "r²SCAN+rVV10, with Bader's analysis of the density", "program": "our DFT code", "known_error": "In our tests on over 100 crystals, our DFT code's and VASP's mean charges of an element differed by 0.01 e in the median, and by about 0.3 e at most, in perchlorates, where our DFT code's match a calculation with all the electrons."}, "notes": ["Sites are numbered by element in the order of the structure's list, and are given only where an element's atoms differ by 0.05 e or more.", "A Bader charge is not an oxidation state: in a salt it's usually smaller, and in an alloy it also counts how the atoms share the space.", "Our own script averages the atoms' charges, and gives any maximum of the density on a bond between two like atoms of a non-metal or metalloid to those atoms.", "The values leave out spin–orbit coupling."], "caution": "The crystal's structure or ground state is in some doubt; see the notes after the results.", "values": {"mean_charges_e": {"Rb": 0.85, "Sn": 1.48, "Br": -0.67}, "charges_of_unlike_sites_e": {"Sn1": 1.8, "Sn2": 1.16, "Br1": -0.75, "Br2": -0.59}, "mean_basin_volumes_Å3": {"Rb": 28.7, "Sn": 18.7, "Br": 42.0}}, "structure": {"cell": {"a": 13.153, "c": 15.337}, "sites": [["Rb", "18f", 0.0158, 0.3897, 0.2527], ["Sn", "3a", 0, 0, 0], ["Sn", "3b", 0, 0, 0.5], ["Br", "18f", 0.023, 0.195, 0.3892], ["Br", "18f", 0.0392, 0.8605, 0.8998]], "relaxed_in": "r²SCAN+rVV10", "starting_structure": "a calculated one from the Alexandria database"}, "ground_state": {"method": "r²SCAN+rVV10", "program": "our DFT code", "energy_above_hull_meV_per_atom": 48, "magnetic_order": "none"}, "notes_on_the_results": {"notes": ["The basins leave out 7% of the cell, where the density is under 0.001 electrons per bohr³.", "The remaining notes are on the crystal's structure and ground state.", "At its size, the gap in r²SCAN+rVV10 is typically 20 to 40% too narrow, by our tests, and can be under half the real one."]}, "run_times": {"this_property": ["Our DFT code, r²SCAN+rVV10 single point with Bader charges (20 atoms, 54 k-points): 26 s on 16 vCPUs (Intel Xeon)."]}}